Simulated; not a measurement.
{"formula": "InGa2Te3", "space_group": "C2/m", "property": "point defect", "of": {"defect": "F on Te's site", "site": ["Te", "4i", 0.4665, 0, 0.6842]}, "method": {"name": "r²SCAN+rVV10 supercell at one k-point, searched from several starting structures in PBEsol, corrected for its size, and set against HSE06's band edges", "program": "VASP 6.6.1, with our DFT code for the band edges and the permittivity, and pydefect 0.10.1 for the correction"}, "notes": ["Charges from +1 to −1 were calculated, in a supercell of 48 atoms whose images lie 10.9 Å apart. There, at one mean-value k-point, away from Γ, VASP relaxed 13 defect structures with PBEsol, and then, with r²SCAN+rVV10, the best at each charge that the defect held. A relaxation stops, often at its first step in the second functional, once it is predicted to gain under 4 meV more in the first or 8 meV in the second, and that gain is counted. One that runs out of steps may have up to 50 meV left. The size correction (after Kumagai and Oba) uses a static permittivity of 8.2 to 12.7 by axis. Of three sites it is on the one that is lowest at a charge of +1, by 0.38 and 0.50 eV in PBEsol. Its other charges were started only there, and on another site its levels may differ.", "F₂ is taken as no richer than at 1000 K and 1 bar, and all else is at 0 K.", "Only the nearest neighbours are listed, so longer bonds may be left out.", "The remaining notes are on the crystal's structure and ground state.", "The gap in r²SCAN+rVV10 is typically 20 to 30% too narrow, by our tests."], "values": {"host_band_gap_eV": 1.61, "stable_charges": [1, -1], "further_charges_may_be_stable": true, "transition_levels": [{"charges": "+1/-1", "above_valence_band_eV": 0.57, "below_conduction_band_eV": 1.04}], "formation_energy_with_fermi_level_at_valence_band_top_eV": {"+1": 0.7, "0": 1.33, "-1": 1.85}, "formation_energy_with_fermi_level_in_mid_gap_eV": 1.04, "growth_for_these_energies": {"favours_the_defect": "most", "chemical_potentials_from_elements_at_0_K_eV": {"F": -3.93, "Te": -0.83}, "in_equilibrium_with": ["the phases into which the crystal would decompose, in its place", "elemental Ga", "solid GaTe from the Materials Project", "solid GaF₃ from the Materials Project"]}, "capture_of_a_carrier": {"charge_before": 1, "captures": "electron", "zero_phonon_line_eV": 0.98, "relaxation_energy_eV": 0.5, "mean_phonon_energy_meV": 10, "huang_rhys_factor": 48.0, "classical_barrier_to_nonradiative_capture_eV": 0.11, "emission_peak_if_radiative_eV": 0.48, "emission_width_at_300_K_eV": 0.38}}, "structure": {"cell": {"a": 17.896, "b": 4.152, "c": 10.808, "beta": 105.94}, "sites": [["In", "4i", 0.1398, 0, 0.4216], ["Ga", "4i", 0.243, 0, 0.2928], ["Ga", "4i", 0.4387, 0, 0.9159], ["Te", "4i", 0.1509, 0, 0.0534], ["Te", "4i", 0.1604, 0, 0.6903], ["Te", "4i", 0.4665, 0, 0.6842]], "relaxed_in": "r²SCAN+rVV10", "starting_structure": "a calculated one, made by putting other elements into a structure from the Materials Project or the Crystallography Open Database and relaxing it with the learned potential PET-OMat"}, "ground_state": {"method": "r²SCAN+rVV10", "program": "our DFT code", "energy_above_hull_meV_per_atom": 18, "magnetic_order": "none"}, "notes_on_the_results": {"notes": ["Aligned by the mean electrostatic potential, HSE06's valence-band top lies 0.16 eV below r²SCAN+rVV10's, and its conduction-band bottom 0.22 eV above r²SCAN+rVV10's, whose gap is 1.23 eV with the supercell's settings. These values leave out spin–orbit coupling, which narrows the ground state's gap by 0.06 eV. Unless it is said below, a deep level stays put while those edges move, so its depth changes by that edge's shift.", "The level (+1/−1) takes more than one electron at once, but there the charge 0 lies 0.06 eV higher, so near that a negative U isn't shown.", "At a charge of +1, it has 1 Ga at 2.00 Å and 2 In at 2.54 to 2.59 Å, where Te had 1 Ga at 2.68 Å and 2 In at 2.84 Å, and lies 1.2 Å off the site. At a charge of −1, it has 1 Ga at 1.90 Å and 2 In at 2.54 to 2.63 Å, where Te had 1 Ga at 2.68 Å and 2 In at 2.84 Å, and lies 1.3 Å off the site.", "These energies put the crystal 18 meV per atom above its competing phases of other formulas, which is within the functional's error, so it is taken as level with them, which narrows the chemical potentials' range or fixes them.", "At a charge of +1 the defect can capture an electron from the conduction-band bottom, which frees 0.98 eV. The atoms then move, by 10.2 amu^½ Å in mass-weighted distance, and give 0.50 eV to phonons, so the emission peaks at 0.48 eV. Of that relaxation, 0.03 eV is the correction for the cell's size, mostly for the ions' polarisation beyond it. The motion and its forces are only those within the cell. By the forces that set off that motion, the phonons' mean energy is 10 meV, and so the Huang–Rhys factor is 48. That makes the band 0.17 eV wide at half its height in the cold, and 0.38 eV at 300 K. The two states' parabolas cross 0.11 eV up, which is the classical barrier to capture without light. Any error in HSE06's gap passes into these energies. This capture is at the level (+1/0), 0.63 eV above the valence-band top and 0.98 eV below the conduction-band bottom. That isn't among the levels above, since the state at a charge of 0 misses being stable by 0.06 eV where it comes nearest. In that state, with one unpaired electron and 69% of the atoms' spin on two In, two Ga and three Te, it has 1 Ga at 1.93 Å and 2 In at 2.52 to 2.56 Å, where Te had 1 Ga at 2.68 Å and 2 In at 2.84 Å, and lies 1.2 Å off the site. Stiff modes rule the phonons' mean energy, so the Huang–Rhys factor is a lower bound. In our tests in GaN, this method's emission peaks were 0.15 to 0.9 eV too low."], "on_the_method": {"known_error": "Twenty donors' levels were 0.15 eV from measured ones on average, but the seven deeper than 0.1 eV were 0.4 off and the worst 1.4; formation energies were 0.5 eV off for Schottky and Frenkel pairs, nearly all in halides, and a like calculation of neutral oxygen vacancies was 0.8 eV off."}}, "run_times": {"this_property": ["Our DFT code, r²SCAN single point, 2 runs (12 atoms): 10 s (24 k-points) and 35 s (120 k-points) on 4 vCPUs (Intel Xeon).", "Our DFT code, r²SCAN single point with band energies, 4 runs (12 atoms, 24 k-points): from 15 s (bands at 12 k-points) to 30 s (bands at 41 k-points) on 4 vCPUs (Intel Xeon), summing to 86 s.", "Our DFT code, HSE06 single point with band energies (12 atoms, 60 k-points, bands at 6 k-points): 4.6 min on 32 vCPUs (Intel Xeon).", "Our DFT code, r²SCAN single point with band energies (12 atoms, 60 k-points, bands at 4 k-points): 15 s on 4 vCPUs (Intel Xeon 6975P-C).", "Our DFT code, r²SCAN DFPT Γ-point phonons, permittivity and Born charges with their ground state (12 atoms, 60 k-points, further k-points of its own for the field's response): 2.4 min on 16 vCPUs (AMD EPYC).", "pydefect, finite-size charge corrections, 13 runs: 2 s each on 4 vCPUs (Intel Xeon), summing to 26 s.", "Its runs, timed or not, include those on the perfect crystal, and any on an element, but not those behind its hull of competing phases."]}}